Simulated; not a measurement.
{"formula": "PdTcO5", "space_group": "P1", "property": "refractive index and optical absorption", "method": {"name": "r²SCAN+rVV10 by independent particles, moved to HSE06's gap, without excitons, local fields, phonons or spin–orbit coupling", "program": "dft", "known_error": "We have no test on magnets, and in our tests on 54 other crystals with direct gaps over 1.2 eV, it missed the refractive index measured below the gap by 3% on average."}, "notes": ["The onsets share the error of HSE06's gap. We have no test on such magnets, and in our tests on 44 magnetic insulators of 3d metals HSE06 missed the measured gap by 0.7 eV on average.", "Coordinates of k are in the reciprocal axes of the conventional cell.", "The remaining notes are on the crystal's structure and ground state.", "Where the moments lie on non-metals, the gap in r²SCAN+rVV10 can be far narrower than a hybrid functional's.", "r²SCAN+rVV10 can choose the wrong magnetic order, or give one to a crystal that really has none."], "caution": "Some of these results are doubtful; see the notes after them.", "structure": {"cell": {"a": 6.484, "b": 6.537, "c": 6.728, "alpha": 80.78, "beta": 69.31, "gamma": 58.6}, "sites": [["Pd", "1a", 0, 0, 0], ["Pd", "1a", 0.0072, 0.4988, 0.9884], ["Tc", "1a", 0.3881, 0.795, 0.3136], ["Tc", "1a", 0.6299, 0.1897, 0.6703], ["O", "1a", 0.1758, 0.6643, 0.9745], ["O", "1a", 0.2576, 0.978, 0.1193], ["O", "1a", 0.2378, 0.9519, 0.5469], ["O", "1a", 0.3054, 0.282, 0.7466], ["O", "1a", 0.3574, 0.5506, 0.3422], ["O", "1a", 0.6768, 0.4255, 0.6204], ["O", "1a", 0.7097, 0.7149, 0.2309], ["O", "1a", 0.7836, 0.0119, 0.4488], ["O", "1a", 0.7434, 0.0242, 0.878], ["O", "1a", 0.8397, 0.3337, 0.9931]], "relaxed_in": "r²SCAN+rVV10", "starting_structure": "a calculated one from the Alexandria database"}, "values": {"refractive_index_at_long_wavelengths": 2.43, "electronic_permittivity": 5.9, "refractive_index_at_589_nm": 3.0, "refractive_index_at_589_nm_by_polarisation": {"at 12° from c": 2.14, "nearly perpendicular to the bc plane": 2.31, "along b": 4.13}, "birefringence_at_long_wavelengths": 0.921, "birefringence_at_589_nm": 1.995, "abbe_number": null, "onset_of_direct_absorption_at_1_per_μm_eV": 2.29, "onset_above_band_gap_eV": 0.02, "onset_of_direct_absorption_at_10_per_μm_eV": 2.29, "direct_absorption_at_589_nm_per_μm": 0, "efficiency_of_an_ideal_solar_cell_0.5_μm_thick_by_direct_absorption_percent": 16.6}, "ground_state": {"method": "r²SCAN+rVV10", "program": "dft", "energy_above_hull_meV_per_atom": 104, "magnetic_order": "ferrimagnetic"}, "notes_on_the_results": {"notes": ["Every transition is moved up by 1.57 eV, which makes the least direct gap 2.29 eV, as in HSE06. The band gap in HSE06 is 2.27 eV, and without a phonon or the flip of a spin nothing is absorbed between the two.", "The transition across r²SCAN+rVV10's least direct gap, at a point near k = (0.3, 0.54, 0.44), is weak: its Kane energy 2|p|²/m is 0.11 eV, as a mean over polarisations. The first transition at that point whose mean Kane energy is 1 eV or more lies 2.52 eV higher. But absorption is strong just above that gap, so the transition across the least direct gap doesn't describe the edge.", "Some polarisation reaches 1 per μm at 2.29 eV, and at 2.75 eV all of them do, a spread of 0.47 eV. The first polarisation lies along b and the last at 10° from c, 88° apart.", "Up to 9 eV, the mean ε₂, smoothed by 0.1 eV, has peaks of 8.3 at 2.7 eV, 5.4 at 5.1 eV and 5.1 at 6.0 eV.", "The mean index rises by 0.5277 from 656 to 486 nm, for an Abbe number of 3.8, which doesn't count, since the crystal absorbs at or near those wavelengths.", "Sunlight (AM1.5G) offers 9.5 mA/cm² above the band gap of 2.27 eV, of which a film 500 nm thick on a mirror, with no reflection at its front, absorbs 9.2. With only the radiative loss of a perfect absorber with that gap, a film's efficiency would be 16.6%. That is as uncertain as the absorption near the edge.", "The shift exceeds the gap that it corrects, so the strength of the absorption near the edge is uncertain. Where that absorption is strong, the index is uncertain too, even at long wavelengths. In a magnet one shift for all transitions is crude, and those within an ion's own shell, which colour many such crystals, are missing. Local fields would lower the index and the absorption most for light polarised perpendicular to its layers. In our tests on four layered semiconductors, that index less the one within the layers was 0.2 to 0.6 too high, so a large birefringence may be half the real one, and a small one many times too small or of the wrong sign.", "The remaining notes are on the crystal's structure and ground state.", "Its opposed O moments are equal, as in an antiferromagnet, and it counts as ferrimagnetic only because no symmetry relates their sites."]}, "run_times": {"this_property": ["HSE06 single point with band energies (14 atoms, 48 k-points, bands at 6 k-points, spin-polarised): 43 s on 16 vCPUs (AMD EPYC).", "r²SCAN+rVV10 single point with independent-particle optics (14 atoms, 180 k-points, 130 bands, k·p interpolation between the k-points, spin-polarised): 59 s on 16 vCPUs (AMD EPYC).", "r²SCAN+rVV10 single point with independent-particle optics (14 atoms, 180 k-points, 1 k-point for the optics, 40 empty bands, spin-polarised): 64 s on 16 vCPUs (AMD EPYC).", "Together these used 44 vCPU-minutes."]}}